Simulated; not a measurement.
{"formula": "GdCu2", "space_group": "Imma", "property": "electric field gradients and quadrupole couplings", "method": {"name": "r²SCAN", "program": "dft", "known_error": "In our tests on 74 crystals, none a known magnet or with a U, 83 quadrupole couplings lay typically 10% from the measured ones, but small ones can be far off, and in four salts with nearly degenerate d orbitals Fe's Mössbauer splittings were mostly 1.6 to 3 times too large."}, "notes": ["The gradients are for atoms at rest. Vzz is the tensor's principal value of largest size. A coupling is the size of eQVzz/h, for the isotope's tabulated quadrupole moment Q (Stone, IAEA, INDC(NDS)-0833, 2021).", "Spin–orbit coupling is left out, which can move the gradients at and beside Gd. In our tests it moved some heavy elements' by next to nothing, and Bi's in Bi₂Se₃ by over half.", "The gradient at Gd is less sure than the known error says: in our tests on three metals, Gd's was 0.4 to 1.6 times the measured one.", "The gradients are those of the magnetic state, whose order, uneven filling of the orbitals or slight distortion can give a site a gradient or an asymmetry that the structure's symmetry forbids. Where it makes a site's atoms differ, the largest is given. An NQR line leaves out the hyperfine field of that order, which would split it.", "The remaining notes are on the crystal's structure and ground state.", "r²SCAN can choose the wrong magnetic order in a metal."], "caution": "Some of these results are doubtful; see the notes after them.", "structure": {"cell": {"a": 4.282, "b": 6.887, "c": 7.292}, "sites": [["Gd", "4e", 0, 0.25, 0.0432], ["Cu", "8h", 0, 0.0536, 0.665]], "relaxed_in": "r²SCAN", "starting_structure": "a calculated one from the Materials Project"}, "values": {"sites": {"Gd": {"Vzz_1e21_V_per_m2": -2.75, "asymmetry": 0.46, "isotope": "155Gd", "quadrupole_coupling_size_MHz": 84.4, "highest_NQR_line_MHz": 43.6}, "Cu": {"Vzz_1e21_V_per_m2": 3.55, "asymmetry": 0.11, "Vzz_axis": "at 79° to its shortest bond (to Cu)", "isotope": "63Cu", "quadrupole_coupling_size_MHz": 18.9, "highest_NQR_line_MHz": 9.46}}}, "ground_state": {"method": "r²SCAN", "program": "dft", "energy_above_hull_meV_per_atom": 0, "magnetic_order": "antiferromagnetic"}, "notes_on_the_results": {"notes": ["Among the atoms of Cu, Vzz lies along 2 different directions.", "By Löwdin's projections, Cu's d orbitals hold 9.72 electrons, and dxy + dx²−y² − (dxz + dyz)/2 − dz² is 0.00, with z along the axis of Vzz. These counts move charge from anions to cations, so they compare only between sites with like neighbours, and to about 0.03 electron. A positive imbalance makes Vzz more positive, but uneven p orbitals, which aren't counted, often outweigh it.", "At Gd, a coarser mesh of k-points may change the gradient by up to a quarter, or by 0.04 × 10²¹ V/m² where it is small.", "The remaining notes are on the crystal's structure and ground state.", "Learned potentials relaxed some other structures of this formula and put them higher, and DFT didn't calculate them, so one may still be lower."]}, "run_times": {"this_property": ["r²SCAN single point with electric field gradients, 2 runs (12 atoms, spin-polarised): 59 s (432 k-points) and 1.9 min (1,024 k-points) on 16 vCPUs (AMD EPYC).", "r²SCAN single point (12 atoms, 432 k-points, spin-polarised): 76 s on 16 vCPUs (AMD EPYC).", "Together these used 67 vCPU-minutes."]}}